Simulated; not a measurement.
{"formula": "Ta2O5", "space_group": "C2/c", "property": "point defect", "of": {"defect": "Al on Ta's site"}, "method": {"name": "r²SCAN supercell at one k-point, searched from several starting structures in PBEsol, corrected for its size, and set against HSE06's band edges, with the energies of the states that are stable or nearly so from a larger supercell of 168 atoms", "program": "VASP 6.6.1, with our DFT code for the band edges and the permittivity, and pydefect 0.10.1 for the correction", "known_error": "This sort of defect wasn't checked systematically, but donors' levels deeper than 0.1 eV were 0.4 eV from measured ones on average, and anion vacancies' 0.6 eV; formation energies were 0.5 eV off for Schottky and Frenkel pairs, nearly all in halides, and a like calculation of neutral oxygen vacancies was 0.8 eV off; those tests had no larger supercell."}, "notes": ["Charges from 0 to −2 were calculated, in a supercell of 70 atoms whose images lie 9.7 Å apart. There, at one mean-value k-point, away from Γ, VASP relaxed 28 defect structures with PBEsol, and then, with r²SCAN, the best at each charge that the defect held. A relaxation stops, often at its first step in the second functional, once it is predicted to gain under 4 meV more in the first or 8 meV in the second, and that gain is counted. One that runs out of steps may have up to 50 meV left. The size correction (after Kumagai and Oba) uses a static permittivity of 20 to 47 by axis.", "This Al has no valence electron left to give once the defect's charge is −2, so at 0 the further holes are on the host's atoms. Only the nearest neighbours are listed, so longer bonds may be left out. In such a compound of Ta, HSE06's gap may be too wide as well as too narrow, and the levels' depths err with it. The edges' error also passes into the formation energies of charged states, and of those with a shallow or localised carrier.", "The remaining notes are on the crystal's structure and ground state.", "In a wide-gap oxide of Ti, V, Nb, Ta, Mo or W, the gap in r²SCAN is typically 0 to 15% below the measured edge of absorption, by our tests."], "structure": {"cell": {"a": 12.82, "b": 4.867, "c": 5.534, "beta": 103.83}, "sites": [["Ta", "8f", 0.1403, 0.2463, 0.2653], ["O", "4e", 0, 0.1032, 0.25], ["O", "8f", 0.1103, 0.4452, 0.975], ["O", "8f", 0.2049, 0.0707, 0.6276]], "relaxed_in": "r²SCAN", "starting_structure": "a calculated one from the Open Quantum Materials Database"}, "values": {"host_band_gap_eV": 4.69, "stable_charges": [0, -1, -2], "further_charges_may_be_stable": true, "transition_levels": [{"charges": "0/-1", "above_valence_band_eV": 0.9, "below_conduction_band_eV": 3.8}, {"charges": "-1/-2", "above_valence_band_eV": 1.25, "below_conduction_band_eV": 3.44}], "formation_energy_with_fermi_level_at_valence_band_top_eV": {"0": 3.95, "-1": 4.85, "-2": 6.1}, "formation_energy_with_fermi_level_in_mid_gap_eV": 1.41, "growth_for_these_energies": {"favours_the_defect": "most", "chemical_potentials_from_elements_at_0_K_eV": {"Al": -6.79, "Ta": -8.07}, "in_equilibrium_with": ["O₂ gas at 1000 K and 1 bar", "solid AlTaO₄ from the Materials Project"]}, "unpaired_electrons": {"0": 0, "-1": 1, "-2": 0}, "capture_of_a_carrier": {"charge_before": -1, "captures": "electron", "zero_phonon_line_eV": 3.44, "relaxation_energy_eV": 1.78, "mean_phonon_energy_meV": 53, "huang_rhys_factor": 33.3, "classical_barrier_to_nonradiative_capture_eV": 0.39, "emission_peak_if_radiative_eV": 1.66, "emission_width_at_300_K_eV": 0.82}}, "ground_state": {"method": "r²SCAN", "program": "our DFT code", "energy_above_hull_meV_per_atom": 0, "magnetic_order": "none"}, "notes_on_the_results": {"notes": ["Aligned by the mean electrostatic potential, HSE06's valence-band top lies 0.72 eV below r²SCAN's, and its conduction-band bottom 0.33 eV above r²SCAN's, whose gap is 3.64 eV with the supercell's settings. These values leave out spin–orbit coupling, which narrows the ground state's gap by 0.04 eV. Unless it is said below, a deep level stays put while those edges move, so its depth changes by that edge's shift.", "With r²SCAN, VASP also relaxed the states that are stable or nearly so in a larger supercell, of 168 atoms whose images lie 12.8 Å apart, and corrected them likewise. That changed their energies by +0.05 eV at 0, +0.05 eV at −1 and +0.10 eV at −2. The results include those changes, while the structures, the relaxation that follows a capture and any other state's energy are the first cell's. Counting from the valence-band top, the first cell alone gave (0/−1) at 0.89 eV; (−1/−2) at 1.21 eV.", "At a charge of −2, it has 6 O at 1.84 to 2.03 Å, where Ta had 6 O at 1.84 to 2.15 Å. At a charge of −1, with one unpaired electron and 76% of the atoms' spin on one O, it has 6 O at 1.86 to 2.01 Å, where Ta had 6 O at 1.84 to 2.15 Å. At a charge of 0, it has 6 O at 1.79 to 2.11 Å, where Ta had 6 O at 1.84 to 2.15 Å, and two O have formed a bond of 1.52 Å.", "At a charge of −1 the defect can capture an electron from the conduction-band bottom, which frees 3.44 eV. The atoms then move, by 3.8 amu^½ Å in mass-weighted distance, and give 1.78 eV to phonons, so the emission peaks at 1.66 eV. Of that relaxation, 0.37 eV is the correction for the cell's size, mostly for the ions' polarisation beyond it. The motion and its forces are only those within the cell. By the forces that set off that motion, the phonons' mean energy is 53 meV, and so the Huang–Rhys factor is 33. That makes the band 0.72 eV wide at half its height in the cold, and 0.82 eV at 300 K. The two states' parabolas cross 0.39 eV up, which is the classical barrier to capture without light. Any error in HSE06's gap passes into these energies. Stiff modes rule the phonons' mean energy, so the Huang–Rhys factor is a lower bound. In our tests in GaN, this method's emission peaks were 0.15 to 0.9 eV too low.", "No run was made at a positive charge, since the search stops where PBEsol shows no level of the defect's own for more holes, so such a state isn't ruled out.", "O₂ is taken as no richer than at 1000 K and 1 bar, and all else is at 0 K. With the Fermi level less than 1.64 eV below the conduction-band bottom its energy is below zero, so it would form until it had pushed the Fermi level back.", "The functionals r²SCAN and HSE06 agree that this defect can turn negative (an acceptor level), and that it is stable at a charge of 0, −1 and −2. A level counts here however deep it is, and needn't dope the crystal. Further charges may be stable in each. Of the levels that can be compared, (0/−1) differs most: r²SCAN and HSE06 put it 19% and 24% of the way up their gaps, and differ by 5% of the gap. These results aren't independent: the hybrid starts from r²SCAN's structures and spins and tries no other charge, and r²SCAN takes HSE06's band edges. The defect wasn't calculated in DD-RSH-CAM.", "Across a series of dopants on Ta's site in this crystal, r²SCAN, HSE06 and DD-RSH-CAM mostly agree on the trend of the levels that all three give as values. Among 12 dopants, 37 pairs of those levels have the same charges and lie at least 5% of the gap apart in some functional, and all three put 31 of these pairs in the same order. That leaves out any level that one of them doesn't settle, on which they may agree less. On whether a dopant can turn positive, negative, both or neither anywhere in the gap, they agree for 11 of the 12 whose stable charges all three give."]}, "run_times": {"this_property": ["Our DFT code, r²SCAN single point (14 atoms, 60 k-points): 4 s on 4 vCPUs (AMD EPYC).", "Our DFT code, HSE06 single point with band energies (14 atoms, 36 k-points, bands at 7 k-points): 61 s on 16 vCPUs (AMD EPYC).", "Our DFT code, r²SCAN single point with band energies (14 atoms, 120 k-points, bands at 4 k-points): 8 s on 4 vCPUs (AMD EPYC).", "Our DFT code, r²SCAN DFPT Γ-point phonons, permittivity and Born charges with their ground state (14 atoms, 60 k-points, further k-points of its own for the field's response): 23 s on 16 vCPUs (AMD EPYC).", "pydefect, finite-size charge corrections, 13 runs: 2 to 3 s each on 4 vCPUs, summing to 27 s.", "Its runs, timed or not, include those on the perfect crystal, and any on an element, but not those behind its hull of competing phases."]}}